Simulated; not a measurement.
{"formula": "SiS2", "space_group": "P2_1/c", "property": "point defect", "of": {"defect": "Ti on Si's site"}, "method": {"name": "r²SCAN+rVV10 supercell at one k-point, searched from several starting structures in PBEsol, corrected for its size, and set against HSE06's band edges", "program": "VASP 6.6.1, with our DFT code for the band edges and the permittivity, and pydefect 0.10.1 for the correction", "known_error": "This sort of defect wasn't checked systematically, but donors' levels deeper than 0.1 eV were 0.4 eV from measured ones on average, and anion vacancies' 0.6 eV, and localised holes were up to 0.8 eV too deep; formation energies were 0.5 eV off for Schottky and Frenkel pairs, nearly all in halides, and a like calculation of neutral oxygen vacancies was 0.8 eV off."}, "notes": ["Charges from +2 to −2 were calculated, in a supercell of 48 atoms whose images lie 10.8 Å apart. There, at one mean-value k-point, away from Γ, VASP relaxed 17 defect structures with PBEsol, and then, with r²SCAN+rVV10, the best at each charge that the defect held. A relaxation stops, often at its first step in the second functional, once it is predicted to gain under 4 meV more in the first or 8 meV in the second, and that gain is counted. One that runs out of steps may have up to 50 meV left. The size correction (after Kumagai and Oba) uses a static permittivity of 4.1 to 6.7 by axis.", "Where Ti has a partly filled d or f shell, its levels are less sure, since r²SCAN misplaces such a shell.", "The remaining notes are on the crystal's structure and ground state.", "The gap in r²SCAN+rVV10 is typically 20 to 30% too narrow, by our tests."], "caution": "Some of these results are doubtful; see the notes after them.", "structure": {"cell": {"a": 6.192, "b": 7.814, "c": 5.843, "beta": 103.78}, "sites": [["Si", "4e", 0.1223, 0.1352, 0.1171], ["S", "4e", 0.2286, 0.6065, 0.5115], ["S", "4e", 0.2521, 0.1412, 0.4903]], "relaxed_in": "r²SCAN+rVV10", "starting_structure": "a calculated one from the Materials Project"}, "values": {"host_band_gap_eV": 4.08, "stable_charges": [1, 0, -1], "transition_levels": [{"charges": "+1/0", "above_valence_band_eV": 0.11, "below_conduction_band_eV": 3.97, "kind": "hole localised at the defect"}, {"charges": "0/-1", "above_valence_band_eV": 3.02, "below_conduction_band_eV": 1.07}], "formation_energy_with_fermi_level_at_valence_band_top_eV": {"+2": 1.49, "+1": 0.85, "0": 0.96, "-1": 3.98, "-2": 8.46}, "formation_energy_with_fermi_level_in_mid_gap_eV": 0.96, "growth_for_these_energies": {"favours_the_defect": "most", "chemical_potentials_from_elements_at_0_K_eV": {"Ti": -3.1, "Si": -0.82}, "in_equilibrium_with": ["solid TiS₂ from the Materials Project"]}, "unpaired_electrons": {"+1": 1, "0": 0, "-1": 1}, "capture_of_a_carrier": {"charge_before": -1, "captures": "hole", "zero_phonon_line_eV": 3.02, "relaxation_energy_eV": 0.34, "mean_phonon_energy_meV": 49, "huang_rhys_factor": 7.1, "classical_barrier_to_nonradiative_capture_eV": 5.19, "emission_peak_if_radiative_eV": 2.67, "emission_width_at_300_K_eV": 0.36}}, "ground_state": {"method": "r²SCAN+rVV10", "program": "our DFT code", "energy_above_hull_meV_per_atom": 0, "magnetic_order": "none"}, "notes_on_the_results": {"notes": ["Aligned by the mean electrostatic potential, HSE06's valence-band top lies 0.45 eV below r²SCAN+rVV10's, and its conduction-band bottom 0.25 eV above r²SCAN+rVV10's, whose gap is 3.38 eV with the supercell's settings. Unless it is said below, a deep level stays put while those edges move, so its depth changes by that edge's shift.", "At the level (+1/0) the hole is localised on a pair of S that were 3.83 Å apart. Its energy is taken from the orbital that it empties, in the distorted cell with that orbital filled, since r²SCAN would spread it out, and moves with the valence-band top from r²SCAN to HSE06.", "At a charge of 0, it has 4 S at 2.26 to 2.29 Å, where Si had 4 S at 2.14 Å. At a charge of −1, with one unpaired electron and 88% of the atoms' spin on one Ti, it has 4 S at 2.35 Å and 1 Si at 2.84 Å, where Si had 4 S at 2.14 Å and 1 Si at 2.77 Å. At a charge of +1 the defect has the localised hole. It is shared by two S, which close from 3.83 to 3.03 Å and hold 39% and 35% of its orbital.", "At a charge of +2 it or the atoms near it can rearrange, but the best such structure that was found misses being stable by 0.64 eV where it comes nearest: it has 5 S at 2.22 to 2.66 Å, where Si had 4 S at 2.14 Å, and lies 1.3 Å off the site, and 2 S atoms have moved 0.9 to 1.2 Å off their sites.", "At a charge of −1 the defect can capture a hole from the valence-band top, which frees 3.02 eV. The atoms then move, by 1.6 amu^½ Å in mass-weighted distance, and give 0.34 eV to phonons, so the emission peaks at 2.67 eV. Of that relaxation, 0.09 eV is the correction for the cell's size, mostly for the ions' polarisation beyond it. The motion and its forces are only those within the cell. By the forces that set off that motion, the phonons' mean energy is 49 meV, and so the Huang–Rhys factor is 7.1. That makes the band 0.30 eV wide at half its height in the cold, and 0.36 eV at 300 K. The two states' parabolas cross 5.2 eV up, which is the classical barrier to capture without light. Any error in HSE06's gap passes into these energies. Stiff modes rule the phonons' mean energy, so the Huang–Rhys factor is a lower bound. In our tests in GaN, this method's emission peaks were 0.15 to 0.9 eV too low.", "With the Fermi level less than 0.10 eV below the conduction-band bottom its energy is below zero, so it would form until it had pushed the Fermi level back.", "The level (+1/0) lies so near the valence-band top that the charge +1 may not be stable. An electron that might trap itself beside it wasn't sought. Only the nearest neighbours are listed, so longer bonds may be left out. HSE06 often makes so wide a gap too narrow, by a few tenths of an eV or, in the widest, by over 2 eV, so levels may lie further from one edge or both than is given, and one just inside the true gap may be missed. The edges' error also passes into the formation energies of charged states, and of those with a shallow or localised carrier."]}, "run_times": {"this_property": ["Our DFT code, r²SCAN single point, 2 runs (12 atoms): 7 s (36 k-points) and 8 s (150 k-points) on 4 vCPUs.", "Our DFT code, r²SCAN single point with band energies, 3 runs (12 atoms): from 8 s (36 k-points, bands at 20 k-points) to 20 s (36 k-points, bands at 109 k-points) on 4 vCPUs (Intel Xeon), summing to 38 s.", "Our DFT code, HSE06 single point with band energies (12 atoms, 20 k-points, bands at 5 k-points): 48 s on 16 vCPUs (AMD EPYC).", "Our DFT code, r²SCAN DFPT Γ-point phonons, permittivity and Born charges with their ground state (12 atoms, 36 k-points, further k-points of its own for the field's response): 50 s on 4 vCPUs (Intel Xeon 6975P-C).", "pydefect, finite-size charge corrections, 26 runs: 2 to 4 s each on 4 vCPUs, summing to 63 s.", "Its runs, timed or not, include those on the perfect crystal, and any on an element, but not those behind its hull of competing phases."]}}